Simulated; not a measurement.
{"formula": "CrTiN", "space_group": "P4/nmm", "property": "orbital make-up of the electronic states", "method": {"name": "r²SCAN, with Löwdin's projections of the states", "program": "our DFT code", "known_error": "In our tests on 61 crystals, our DFT code and VASP agreed within 0.05 eV on a centre and 1 point on a share nine times in ten, but another choice of orbitals often changes a share by 10 to 60% of itself, and typically moves a centre by 0.1 eV, or by 0.3 for an early metal's d and 0.7 for a metal's p."}, "notes": ["Our DFT code projects the states on free atoms' orbitals, made orthogonal by Löwdin's method, and our own script averages over energy, so counts and shares are approximate.", "A shell's centre is the mean energy of the middle 80% of its filled states, over all its element's atoms, and its marks are the means around their 10% and 90% points. Its count includes its share of the bonds, so a formally empty shell has one too.", "What a shell has below the lowest energy that is counted, as in the 2s bands of N, O and F, is left out, so its count can be short.", "Energies are from the Fermi level, and states are counted down to −12 eV. A shell may have gaps between its marks, so its centre is a mean and needn't be a level. Weight in a distant band can pull a mark far out, and the centre too.", "Densities of states are of both spins, and are converged to about 5%, except beside narrow peaks and in dips. Those at the Fermi level are averaged over about 0.1 eV, so beside a steep edge they take in its tail.", "The rest of the states lies in shells that aren't named, such as most elements' outer s, or in no orbital, as between the atoms. Most metals' empty p shells aren't projected on, so their neighbours' counts and shares take in part of that weight.", "The remaining notes are on the crystal's structure and ground state.", "r²SCAN can give a metal moments that are too large, or that the real one lacks, and can choose the wrong order.", "r²SCAN puts the magnetic metals Cr, Fe and Co too low in energy beside many of their compounds, so this crystal's energy above the hull may be too high."], "values": {"filled_shells": {"Cr 3d": {"electrons_per_atom": 5.0, "centre_eV": -2.58, "lower_mark_eV": -4.5, "upper_mark_eV": -1.3}, "Ti 3d": {"electrons_per_atom": 2.5, "centre_eV": -3.74, "lower_mark_eV": -6.8, "upper_mark_eV": -0.6}, "N 2p": {"electrons_per_atom": 4.2, "centre_eV": -5.79, "lower_mark_eV": -7.3, "upper_mark_eV": -3.7}}, "states_at_the_fermi_level_per_eV_per_atom": 0.24, "mean_states_per_eV_per_atom_in_ranges_from_the_fermi_level": {"−1.5 to 0 eV": 0.29, "−0.3 to 0 eV": 0.25, "0 to 0.3 eV": 0.35, "0 to 1.5 eV": 0.85}, "shares_at_the_fermi_level_percent": {"Ti 3d": 61, "Cr 3d": 29, "N 2p": 7, "the rest": 2}, "states_at_the_fermi_level_per_eV_per_atom_of_its_element": {"Cr 3d": 0.21, "Ti 3d": 0.44, "N 2p": 0.051}}, "structure": {"origin_choice": 2, "cell": {"a": 2.991, "c": 7.201}, "sites": [["Cr", "2c", 0.25, 0.25, 0.0856], ["Ti", "2c", 0.25, 0.25, 0.6436], ["N", "2c", 0.25, 0.25, 0.3581]], "relaxed_in": "r²SCAN", "starting_structure": "a calculated one from the Alexandria database"}, "ground_state": {"method": "r²SCAN", "program": "our DFT code", "energy_above_hull_meV_per_atom": 58, "magnetic_order": "antiferromagnetic"}, "notes_on_the_results": {"notes": ["Within 1.5 eV of the Fermi level the density of states, per eV and atom and averaged over about 0.1 eV, is highest (1.31) at the upper end of that range. Within 1.5 eV of the Fermi level it is lowest (0.22) at −0.65 eV."]}, "run_times": {"this_property": ["Our DFT code, r²SCAN single point with density of states (12 atoms, 432 k-points, 2,420-point k-mesh for the density of states, spin-polarised): 41 s on 16 vCPUs (AMD EPYC)."]}}